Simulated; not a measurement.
{"formula": "CsAuF4", "space_group": "Immm", "property": "relaxed structure and formation energy", "method": {"name": "r²SCAN", "program": "our DFT code", "known_error": "On oxides and halides in our tests, it missed measured formation enthalpies by 0.07 eV per atom and volumes by 1% on average. Its competing phases and elements may have used one too. Put on one zero, their energies agreed within 0.13 meV per atom in nine of ten, but about one magnetic run in fifty ended in another state."}, "notes": ["A learned potential took the relaxation's first steps, and DFT finished it. No distortion of lower symmetry was looked for, except any that an order of spins or orbitals brings, so the crystal may be unstable against one.", "The values with spin–orbit coupling rest on a further run, with no atom moved. All the others leave it out. In our tests on six compounds, our DFT code and VASP differed by 0.01 eV per atom on average in the coupling's effect on the formation energy.", "The hull is built from a list of measured and predicted phases of these elements, in the same method. Most of those were relaxed by a learned potential and then loosely by DFT, which in a few left the potential's cell as it was.", "In our tests the cohesive energies of 22 transition metals missed by 0.4 eV per atom on average, and a compound carries its elements' errors in proportion.", "A label such as Au1 counts that element's sites, in the structure's order.", "The formation energy is relative to bcc Cs, fcc Au and F₂ molecules.", "In our tests on compounds of Rh, Ir, Pd, Pt or Au with oxygen or a halogen, the gap in r²SCAN was typically 30 to 50% narrower than HSE06's, which may itself be too wide.", "With spin–orbit coupling a gap in r²SCAN is usually too narrow, so it needn't be nearer the real one than the gap without."], "structure": {"cell": {"a": 5.384, "b": 6.64, "c": 12.676}, "sites": [["Cs", "4i", 0, 0, 0.2162], ["Au", "2b", 0, 0.5, 0.5], ["Au", "2d", 0.5, 0, 0.5], ["F", "4g", 0, 0.2095, 0], ["F", "4j", 0.5, 0, 0.3472], ["F", "8l", 0, 0.2983, 0.3899]], "relaxed_in": "r²SCAN", "before_relaxation": {"source": "a calculated one from the Materials Project", "space_group": "Immm", "cell": {"a": 5.337, "b": 6.638, "c": 12.677}, "sites": [["Cs", "4i", 0, 0, 0.2166], ["Au", "2b", 0, 0.5, 0.5], ["Au", "2d", 0.5, 0, 0.5], ["F", "4g", 0, 0.2082, 0], ["F", "4j", 0.5, 0, 0.3468], ["F", "8l", 0, 0.2977, 0.3893]]}}, "values": {"formation_energy_eV_per_atom": -1.966, "energy_above_hull_meV_per_atom": 0, "cohesive_energy_eV_per_atom": 3.24, "band_gap_eV": 2.93, "gap_is_direct": false, "least_direct_gap_eV": 3.11, "density_g_per_cm3": 5.95, "volume_Å3_per_atom": 18.88, "magnetic_order": "none", "formation_energy_with_spin_orbit_eV_per_atom": -1.985, "band_gap_with_spin_orbit_eV": 2.78, "least_direct_gap_with_spin_orbit_eV": 2.94, "dimensions_of_bonding": 3, "is_polar": false, "nearest_neighbours_Å": {"Au–F": 1.93, "Cs–F": 2.96}, "neighbours": {"Cs": "12 F at 2.96 to 3.42 Å [distorted CsF₁₂ anticuboctahedron]", "Au1": "4 F at 1.93 Å [AuF₄ square]", "Au2": "4 F (2 at 1.93 and 2 at 1.94 Å) [AuF₄ square]", "F1": "1 Au at 1.93 Å and 2 Cs at 3.07 Å", "F2": "1 Au at 1.94 Å and 4 Cs (2 at 3.16 and 2 at 3.42 Å)", "F3": "1 Au at 1.93 Å and 3 Cs (1 at 2.96 and 2 at 3.29 Å)"}, "shortest_distances_of_other_pairs_Å": {"Cs–Au": 3.84}, "lowest_mixture_of_other_formulas": [{"formula": "CsAu2F7", "space_group": "C2/c", "share_of_atoms": 0.417, "formation_energy_eV_per_atom": -1.645, "structure_is_from": "the Materials Project"}, {"formula": "Cs2AuF6", "space_group": "C2/m", "share_of_atoms": 0.375, "formation_energy_eV_per_atom": -2.083, "structure_is_from": "Alexandria"}, {"formula": "CsAuF3", "space_group": "I4/mmm", "share_of_atoms": 0.208, "formation_energy_eV_per_atom": -1.914, "structure_is_from": "OQMD"}], "energy_above_that_mixture_meV_per_atom": -101}, "notes_on_the_results": {"notes": ["Another structure of this formula, one built by analogy with a form of RbAuF₄, in space group I4/mcm, lies 13 meV per atom above the crystal.", "The relaxed crystal is itself among the listed phases, one from the Materials Project, and the Materials Project or the COD lists a sample in its space group.", "No moments survive from a start with parallel spins.", "The band gap is indirect, from the zone-boundary point k = (0.5, 0.5, 0.5) to the zone-boundary point k = (0.5, 0, 0.5). The least direct gap lies at the zone-boundary point k = (0.5, 0.5, 0.5). Here k is in the reciprocal axes of the conventional cell."]}, "run_times": {"relaxation_and_ground_state": ["Our DFT code, r²SCAN single point, 3 runs (12 atoms): from 6 s (32 k-points) to 15 s (48 k-points, spin-polarised) on 4 vCPUs (AMD EPYC), summing to 33 s.", "Our DFT code, r²SCAN relaxation (12 atoms, 48 k-points, 5 steps): 15 s on 4 vCPUs (AMD EPYC).", "Our DFT code, r²SCAN single point with band energies, 3 runs (12 atoms, 48 k-points): from 10 s (bands at 15 k-points) to 14 s (bands at 64 k-points) on 4 vCPUs (AMD EPYC), summing to 36 s.", "Our DFT code, r²SCAN+SOC single point with band energies, 2 runs (12 atoms, 32 k-points): 12 s (bands at 11 k-points) and 12 s (with a search for the band edges over many further k-points) on 16 vCPUs (AMD EPYC).", "Together these used 12 vCPU-minutes."]}}